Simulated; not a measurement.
{"step": "Ni(Me-amd)* → Ni(CH3NC(CH3)NCH2)* + H*", "abbreviations": {"Me-amd": "N,N'-dimethylacetamidinate, C4H9N2"}, "face": "NiSi(010)", "about": "Part of a network of reactions for the thermal atomic layer deposition of NiSi on itself. The slab was cut from the crystal at rev-vdW-DF2's lattice (a = 5.156, b = 3.364, c = 5.600 Å), and is 6.7 Å thick, with its lowest 40% of atoms held and Ni and Si outermost. In rev-vdW-DF2 its surface energy is 16% above that of the lowest face that was tried, (111), at chemical potentials midway between those of the film's equilibria with its two neighbouring solids. In rev-vdW-DF2's tests of this slab with Cl, CO and an adatom, a finer k-mesh than the energies' moved an energy of adsorption by up to 0.01 eV (0.9%), a wider cell (where the site was the same) by 0.05 eV (3.9%), and more held layers by 0.03 eV (2.3%), where the percentages are of those energies' mean size. Large adsorbates in the wide cell also shift the top atoms sideways, by up to 0.5 Å, which those tests don't cover. ", "method": "Plane-wave PAW DFT in our DFT code. rev-vdW-DF2 made the structures and vibrations, from starts that learned potentials proposed, and r²SCAN+rVV10, optB88-vdW and RPBE are single points on those structures. optB88-vdW is close kin to rev-vdW-DF2, so their agreement shows little, and RPBE has no dispersion, so it binds large fragments too weakly. A star marks what is adsorbed. Each fragment is alone in its cell on a clean face, where a film that grows is crowded and rough. Energies are electronic, with no zero-point energy unless they say so. The slab is Ni40Si40, with its lowest 32 atoms held, in a cell of 1.16 nm² by 25 Å, with a dipole correction. Its k-mesh is 2×2 shifted for structures and 3×3 shifted for energies, which are extrapolated from a Gaussian smearing of 0.2 eV. Each energy had a search for lower electronic states. rev-vdW-DF2's also tested for a magnet, and the other methods have spin only where it found one. Wavenumbers are with the slab held still, so by the reduced mass the stretch of a bond to one of its atoms is too low, by up to about half where that atom is much the lighter. Reactants and products are each at their lowest found, and apart, from runs that aren't among those timed here. Atoms count as bonded within 1.22 times the sum of their covalent radii plus 0.1 Å, and hollows of different stacking aren't told apart.", "search": "The learned potential PET-MAD began 18 scans and 40 guesses with the bonds half made, and refined the lowest, which it also tried at 24 other places. Another learned potential climbed from 32 copies of the lowest tops. DFT tried 2 of the lowest paths, and a lower one may exist. Moves between sites and conformers are taken to be faster than the step. One calculator jumped between all these structures, which is the likely cause of any warning on its trajectory's energy.", "known_errors": ["Against 15 barriers of small molecules on Ru, Rh, Ir and NiAl, derived from measurements (three are those of functionals that match molecular beams, one of them RPBE), the mean absolute error was 0.41 eV (46% of the mean size) in rev-vdW-DF2, 0.50 (55%) in r²SCAN+rVV10, 0.35 (39%) in optB88-vdW and 0.16 (18%) in RPBE. On average rev-vdW-DF2 put the 7 from the gas 0.56 eV (77%) too low, the 5 splittings on the surface 0.29 eV (31%) too low and the 3 recombinations 0.28 eV (22%) too high. In rev-vdW-DF2, 29 differences between them of over 0.2 eV (0.87 on average) were 58% off, and 86% had the right sign. So rev-vdW-DF2 missed our pass mark (0.2 eV and 25%, with differences under 50% off and 85% right in sign). RPBE met it. Trends between faces are barely tested. No measured case had a halogen, a precursor or a large ligand, or was on Mo or a silicide.", "In all 26 whole reactions that were checked against tabulated enthalpies (of metal halides, carbonyls and RuO₄), all four methods put the way from the gaseous precursor to the film too far uphill, by a mean 1.6 to 1.9 eV a molecule (47% to 57% of the mean size). Their spread doesn't show this error, and how it's shared among the steps is unknown.", "A random 162 steps were searched again on PET-MAD alone, about three times as hard and from another seed. In rev-vdW-DF2 its top was over 0.1 eV lower (about 14% of a typical barrier) in 24, and that much higher in 11. Only 10 of the lower ones were converged saddles that lead to the products, and those were at most 0.5 eV lower.", "As a test of the program alone, VASP made r²SCAN+rVV10 single points on the same structures for 1099 steps of smaller fragments without spin. Its barriers differed from our DFT code's by a mean 0.004 eV (0.6% of their mean size), and by at most 0.03."], "outcome": "The top is a saddle that was converged on DFT's forces, with a negative curvature along its mode. DFT relaxations from its two sides gave the structures before and after it. Those could stop at 0.05 eV/Å, so either may be a shelf and no true minimum.", "top_above_the_reactants_eV": {"rev-vdW-DF2": 1.17, "r²SCAN+rVV10": 1.28, "optB88-vdW": 1.24, "RPBE": 1.35, "range": "0.18 eV, 14% of their mean size (0.11 eV without RPBE)"}, "reaction_energy_eV": {"rev-vdW-DF2": -0.53, "r²SCAN+rVV10": -0.65, "optB88-vdW": -0.54, "RPBE": -0.56, "range": "0.12 eV, 21% of their mean size (0.12 eV without RPBE)", "signs": "agree"}, "rates": {"about": "By transition-state theory, at kT/h over the highest in free energy of the top and the two sides, with no tunnelling, diffusion or count of equivalent paths. Where two fragments meet, a constant is per site, and is to be multiplied by both coverages. The adsorbate's atoms vibrate harmonically on a rigid slab, with imaginary modes and those under 50 cm⁻¹ raised to that, which understates the entropy of what is loosely bound.", "°C": [200, 300, 400], "forward": {"rev-vdW-DF2_zero_point_change_to_the_top_eV": -0.17, "rev-vdW-DF2_prefactor_over_the_top_at_300_°C_per_s": "2.3e+12", "log10_rate_constant_per_s": {"rev-vdW-DF2": [1.7, 3.6, 4.9], "r²SCAN+rVV10": [0.6, 2.7, 4.2], "optB88-vdW": [0.9, 3.0, 4.4], "RPBE": [-0.2, 2.0, 3.6], "range": [1.9, 1.6, 1.3], "range_without_RPBE": [1.1, 0.9, 0.7]}}, "backward": {"rev-vdW-DF2_zero_point_change_to_the_top_eV": -0.06, "rev-vdW-DF2_prefactor_over_the_top_at_300_°C_per_s": "1.5e+12", "log10_rate_constant_per_s": {"rev-vdW-DF2": [-5.4, -2.3, -0.1], "r²SCAN+rVV10": [-7.7, -4.2, -1.8], "optB88-vdW": [-6.3, -3.0, -0.7], "RPBE": [-7.6, -4.1, -1.6], "range": [2.3, 1.9, 1.7], "range_without_RPBE": [2.3, 1.9, 1.7]}}}, "in_rev-vdW-DF2": {"apart": {"Ni(Me-amd)*": "Ni to 4 Ni and 3 Si; N to 1 Si; N to 1 Ni", "Ni(CH3NC(CH3)NCH2)*": "Ni to 4 Ni and 3 Si; C to 1 Si; N to 1 Si", "H*": "H to 1 Si"}, "along_the_path": {"before": {"eV_against_the_top_on_the_structures_mesh": -1.09, "parting_C2–H4_Å": 1.1, "bonded": "Ni to 4 Ni and 3 Si; N to 1 Si; N to 1 Ni"}, "top": {"eV_against_the_top_on_the_structures_mesh": 0.0, "parting_C2–H4_Å": 1.67, "bonded": "Ni to 4 Ni and 3 Si; C to 1 Ni; H to 2 Ni; N to 1 Si; N to 1 Ni"}, "after": {"eV_against_the_top_on_the_structures_mesh": -0.99, "parting_C2–H4_Å": 3.29, "bonded": "Ni to 4 Ni and 3 Si; C to 1 Si; H to 2 Ni; N to 1 Si; N to 1 Ni"}}, "at_the_top": {"bonds_to_the_slab_Å": {"Ni1–Si(s)": [2.18, 2.19, 2.35], "Ni1–Ni(s)": [2.39, 2.56, 2.64, 2.71], "C2–Ni(s)": [2.21], "H4–Ni(s)": [1.57, 1.79], "N6–Si(s)": [1.84], "N12–Ni(s)": [2.06]}, "own_bonds_Å": {"C2–N6": 1.45, "N6–C7": 1.35, "C7–C8": 1.5, "Ni1–N12": 2.05, "C7–N12": 1.36, "N12–C13": 1.48}, "bader_charge_e": -1.11, "bader_charges_e": {"Ni1": -0.22, "C2": 0.16, "N6": -1.41, "C7": 0.94, "C8": 0.02, "N12": -1.07, "C13": 0.31}, "work_function_eV": {"clean": 5.01, "with_it": 3.78}, "d_band_centre_of_the_bonded_atoms_when_clean_eV": -1.94, "largest_move_of_a_slab_atom_Å": 0.29, "wavenumbers_cm-1": "708i 69 117 128 153 178 207 224 238 248 274 288 303 372 393 456 521 536 616 637 740 842 960 983 1004 1053 1085 1119 1133 1178 1332 1356 1367 1401 1412 1428 1435 1446 1454 1515 2917 2948 2962 2980 3011 3025 3029 3064", "structure_Å": "Ni1 0.00 0.00 0.48; C2 -2.01 -3.56 1.91; H3 -2.53 -2.97 2.67; H4 -3.01 -2.70 0.89; H5 -1.95 -4.60 2.25; N6 -0.70 -2.99 1.62; C7 -0.16 -2.05 2.43; C8 -0.57 -1.98 3.87; H9 0.32 -1.92 4.52; H10 -1.15 -2.86 4.17; H11 -1.18 -1.08 4.07; N12 0.78 -1.21 1.94; C13 1.54 -0.43 2.94; H14 2.14 -1.10 3.58; H15 2.23 0.24 2.40; H16 0.88 0.18 3.56; Si(s) 1.08 -0.04 -1.61; Ni(s) -0.53 -1.67 -1.59; Ni(s) -1.14 0.98 -1.59; Si(s) 0.17 2.14 0.09; Si(s) -2.03 -0.59 -0.10; Ni(s) 1.76 -1.59 0.17; Ni(s) 2.34 1.06 -0.12; Ni(s) -3.22 -4.07 0.14; Ni(s) -4.02 -1.61 -0.10; Si(s) 0.19 -3.27 0.03"}}, "run_times": ["a search for a fragment's poses with the learned potential PET-MAD (96 atoms): 1,004 s on 16 vCPUs (AMD EPYC).", "a search for a step's saddles with the learned potential PET-MAD (96 atoms): 849 s on 16 vCPUs (AMD EPYC).", "rev-vdW-DF2 search for a saddle and its ends in our DFT code, with the learned potential PET-MAD choosing the steps (96 atoms): 1,052 s on 16 vCPUs (Intel Xeon).", "rev-vdW-DF2 relaxation of a slab in our DFT code (80 atoms): 40 s on 16 vCPUs (Intel Xeon).", "rev-vdW-DF2 single point on a slab in our DFT code, with a search for lower electronic states, 3 runs (80 to 96 atoms): 38 to 545 s each on 16 vCPUs (AMD EPYC, Intel Xeon).", "r²SCAN+rVV10 single point on a slab in our DFT code, with a search for lower electronic states, 2 runs (80 to 96 atoms): 262 to 477 s each on 16 vCPUs (Intel Xeon).", "optB88-vdW single point on a slab in our DFT code, with a search for lower electronic states, 2 runs (80 to 96 atoms): 35 to 166 s each on 16 vCPUs (AMD EPYC, Intel Xeon).", "RPBE single point on a slab in our DFT code, with a search for lower electronic states, 2 runs (80 to 96 atoms): 28 to 63 s each on 16 vCPUs (AMD EPYC).", "searches for saddles and their ends with a learned potential, and not DFT (96 atoms): 34 s on one shared H100.", "rev-vdW-DF2 force constants of an adsorbate by finite differences in our DFT code, 3 runs (96 atoms): 555 to 679 s each on 16 vCPUs (AMD EPYC, Intel Xeon)."]}